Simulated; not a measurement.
{"formula": "Pt5In3", "space_group": "Cmmm", "property": "Bader charges", "method": {"name": "r²SCAN, with Bader's analysis of the density", "program": "our DFT code", "known_error": "In our tests on over 100 crystals, our DFT code's and VASP's mean charges of an element differed by 0.01 e in the median, and by about 0.3 e at most, in perchlorates, where our DFT code's match a calculation with all the electrons."}, "notes": ["Sites are numbered by element in the order of the structure's list, and are given only where an element's atoms differ by 0.05 e or more.", "A Bader charge is not an oxidation state: in a salt it's usually smaller, and in an alloy it also counts how the atoms share the space.", "Our own script averages the atoms' charges, and gives any maximum of the density on a bond between two like atoms of a non-metal or metalloid to those atoms.", "Electrons between the atoms, as in an electride, count as an atom's unless the density has a maximum there.", "The values leave out spin–orbit coupling."], "caution": "The crystal's structure or ground state is in some doubt; see the notes after the results.", "values": {"mean_charges_e": {"Pt": -0.59, "In": 0.99}, "charges_of_unlike_sites_e": {"Pt1": -0.49, "Pt2": -0.6, "Pt3": -0.64, "In1": 0.92, "In2": 1.02}, "mean_basin_volumes_Å3": {"Pt": 18.8, "In": 13.8}}, "structure": {"cell": {"a": 7.848, "b": 8.245, "c": 4.175}, "sites": [["Pt", "2a", 0, 0, 0], ["Pt", "4e", 0.25, 0.25, 0], ["Pt", "4h", 0.2758, 0, 0.5], ["In", "2b", 0.5, 0, 0], ["In", "4j", 0, 0.2193, 0.5]], "relaxed_in": "r²SCAN", "starting_structure": "a calculated one from the Alexandria database"}, "ground_state": {"method": "r²SCAN", "program": "our DFT code", "energy_above_hull_meV_per_atom": 52, "magnetic_order": "none"}, "notes_on_the_results": {"notes": ["The remaining notes are on the crystal's structure and ground state.", "Learned potentials relaxed some other structures of this formula and put them higher, and DFT didn't calculate them, so one may still be lower."]}, "run_times": {"this_property": ["Our DFT code, r²SCAN single point with Bader charges (8 atoms, 700 k-points): 32 s on 4 vCPUs (AMD EPYC)."]}}